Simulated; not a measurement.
{"property": "migration barrier of a dopant or an impurity", "host": "BN", "host_structure": "hexagonal", "guest": "Ru", "defect": "interstitial Ru", "charge": 1, "unpaired_electrons": 1, "choice_of_charge": "A rough first look in r²SCAN tried the charges +4, +3, +2 and +1, and set aside +4 and +3, for which it had no lowest form that held its carriers. This one was taken as the lowest of the rest over part of the gap. It needn't be the stable one at a given Fermi level.", "definition": "The highest point of the lowest path that was found on which the guest can travel without end in at least one direction, counted from the defect's lowest form (a form is a relaxed local minimum), at a fixed charge and spin. As for diffusion in equilibrium, the path needn't pass through that form, though a guest that starts there has to get out of it first. The guest may take a host atom's site while that atom stays beside it (within 3.3 Å for the lowest form, unless the path has a lower one, and about 4.7 Å on the way, or 0.3 Å more in the larger cell). It leaves out the energy to form the defect, and any trapping at others.", "method": "Plane-wave PAW DFT in our DFT code, on the host's measured lattice (Wyckoff, Crystal Structures, volume 1, 1963), with the supercell fixed and all atoms free, but for one far atom in each layer, whose two coordinates along the layer were fixed to keep the layers in register. Forms were relaxed from many starts and joined by climbing-image elastic bands, in r²SCAN at 420 eV, in 128 sites with one mean-value k-point. The search then went on from its low forms and hops in 432 sites with the Γ point. In all it took 173 relaxations and 151 bands in r²SCAN. r²SCAN's barrier is from single points on the deciding structures, at 520 eV with one mean-value k-point. HSE06's adds to each of those the change from r²SCAN to HSE06 in the 128-site cell, where both relaxed the forms and the bands. HSE06 had no search of its own. The number of unpaired electrons was held, and a path on which it changes could be lower. A charged cell has a uniform background, and no correction, which would nearly cancel in a barrier. There is no zero-point, thermal, spin–orbit or added dispersion term.", "known_errors": "Against measured barriers of interstitials, r²SCAN missed 13 in covalent semiconductors, mostly silicon, by 0.11 eV on average (at worst 0.75 too low); 5 of H, Li and He in TiO₂, SnO₂ and In₂O₃ by 0.42 eV on average (at worst 1.15 too low); and 10 loosely measured ones, most in nitrides, by 0.43 eV on average (at worst 1.15 too low). HSE06 did about as well. None was of a halogen or in HfO₂, ZrO₂ or Al₂O₃, and a measured barrier can include trapping or be along a harder direction. The search can miss a lower form or path. A second one, with other random starts and twice the effort, moved 3 of 97 barriers by over 0.1 eV. VASP, on the same structures, came within 0.02 eV of 18 r²SCAN barriers of closed-shell defects in hosts with a gap, on average, and 0.11 at worst.", "doubts": ["Some of these results are doubtful; see the notes after them."], "migration_barrier_eV": {"r2SCAN": 1.47, "HSE06": 1.55}, "r2SCAN_barrier_is_for_travel": "within the (0 0 1) plane", "directions": {"about": "These are r²SCAN's as relaxed, and those by extent count from form A. Directions and planes are in the conventional cell, and stand for their equivalents, which together may span more dimensions than one path does. All but the lowest had a lighter search, and so are upper bounds.", "r2SCAN_barriers_by_extent_of_travel_eV": {"within the (0 0 1) plane": 1.47}}, "path": {"about": "Structures and energies here are r²SCAN's as relaxed, before the final single points, and energies count from form A. A letter stands for all of a form's copies by symmetry, and a hop may be taken either way. Up to five of the lowest forms are listed, with those on the path. Other atoms than those named may lie well off their sites.", "forms": {"A": {"r2SCAN_energy_eV": 0.0, "is": "Ru between the sites. Nearest to the guest are 4 N at 2.24 to 2.25 Å, 6 B at 2.30 to 2.38 Å and at least 2 N at 2.46 Å."}, "B": {"r2SCAN_energy_eV": 1.07, "is": "Ru between the sites. Nearest to the guest are 2 B at 2.17 Å, 2 N at 2.17 Å and 4 N at 2.61 to 2.69 Å."}, "C": {"r2SCAN_energy_eV": 7.0, "is": "Ru between the sites, with a displaced B atom 2.0 Å from it. Nearest to the guest are 3 N at 1.93 to 2.01 Å, 1 B at 1.99 Å, 2 B at 2.26 to 2.31 Å and 1 N at 2.40 Å."}, "D": {"r2SCAN_energy_eV": 7.21, "is": "Ru between the sites, with a displaced B atom 1.9 Å from it. Nearest to the guest are 1 B at 1.90 Å, 3 N at 1.98 to 2.02 Å and 1 N at 2.30 Å."}, "E": {"r2SCAN_energy_eV": 7.24, "is": "Ru 0.4 Å from a site of B, with a displaced B atom 1.8 Å from it. Nearest to the guest are 1 B at 1.82 Å and 3 N at 1.86 to 1.89 Å."}}, "hops": [{"hop": 1, "between": ["B", "A"], "largest_moves": "Ru by 1.2 Å", "r2SCAN_energies_along_it_eV": [1.08, 1.06, 1.47, 0.0, 0.01], "is_the_highest": true, "its_moments_or_occupations_change_on_the_way": true}], "a_sequence_of_hops_that_repeats": [1, 1], "at_the_highest_saddle": "Nearest to the guest are 3 B at 2.11 to 2.44 Å, 3 N at 2.14 to 2.29 Å and 1 N at 2.61 Å."}, "other_spins_with_energies_over_this_lowest_form": [{"unpaired_electrons": 3, "lowest_form_eV": {"r2SCAN": 0.88, "HSE06": 0.89}, "top_of_its_path_eV": {"r2SCAN": 1.15, "HSE06": 1.23}}], "r2SCAN_as_relaxed_by_sites_in_the_supercell_eV": {"128": 1.48, "432": 1.47, "128, for the larger cell's form and saddle": 1.5}, "structures": {"about": "The cells are the host's measured ones. The atoms are those within 4.5 Å of the guest, in Å from it, as r²SCAN relaxed them. The saddle needn't lie beside the lowest form.", "space_group": "P6_3/mmc (194)", "conventional_cell_ang": [[2.504, 0.0, 0.0], [-1.252, 2.169, 0.0], [0.0, 0.0, 6.661]], "supercell_ang": [[15.024, 0.0, 0.0], [-7.512, 13.011, 0.0], [0.0, 0.0, 19.983]], "lowest_form": ["Ru 0.00 0.00 0.00", "N 1.22 0.73 -1.74", "N -0.02 -1.42 -1.74", "N -1.22 -0.73 1.74", "N 0.02 1.42 1.74", "B 1.27 -0.73 -1.78", "B -1.27 0.73 1.78", "B 0.04 -1.48 1.85", "B -0.04 1.48 -1.85", "B 1.30 0.71 1.85", "B -1.31 -0.71 -1.85", "N 1.29 -0.74 1.96", "N -1.29 0.74 -1.96", "B 2.50 1.47 -1.67", "B -0.02 -2.90 -1.68", "B -2.50 -1.46 1.68", "B 0.02 2.90 1.67", "N 2.50 -1.45 -1.74", "N -2.51 1.45 1.74", "N 0.02 -2.91 1.80", "N -0.02 2.92 -1.80", "N 2.54 1.44 1.80", "N -2.54 -1.44 -1.80", "B 2.55 -1.47 1.85", "B -2.55 1.47 -1.85", "N 3.74 0.73 -1.66", "N 1.24 -3.60 -1.66", "N -3.74 -0.73 1.66", "N -1.24 3.60 1.66", "N 2.49 2.90 -1.67", "N -2.49 -2.90 1.67", "N -1.27 -3.60 -1.67", "N 1.27 3.60 1.67", "B 3.75 -0.72 -1.69", "B 2.50 -2.89 -1.69", "B -3.75 0.72 1.69", "B -2.50 2.89 1.69", "B -1.24 -3.63 1.72", "B 1.23 3.63 -1.72", "B 2.53 2.89 1.72", "B -2.53 -2.88 -1.72", "B 1.27 -3.63 1.77", "B -1.28 3.64 -1.77", "N 2.53 -2.91 1.78", "B 3.79 0.71 1.78", "N 3.78 -0.73 1.78", "B -3.79 -0.71 -1.78", "N -2.53 2.91 -1.78", "N -3.78 0.74 -1.78"], "highest_saddle": ["Ru 0.00 0.00 0.00", "B -0.93 -0.05 -1.90", "N 0.38 -0.73 -1.98", "N -0.88 0.05 2.08", "B 0.38 -0.71 2.14", "N -0.88 1.40 -1.58", "B 1.65 -0.01 -1.80", "N 1.63 0.03 2.04", "B -0.88 1.52 2.05", "B 0.38 2.16 -1.62", "N 1.63 1.44 -1.70", "B 0.37 -2.21 -1.83", "N 0.37 -2.14 1.97", "B -2.15 -0.69 1.95", "N -2.18 -0.76 -1.91", "B 1.63 1.50 2.04", "N 0.38 2.22 2.09", "B -2.15 2.15 -1.54", "N 2.88 -0.74 -1.71", "N -0.89 -2.91 -1.78", "B 2.89 -0.70 1.92", "B -0.89 -2.87 1.90", "N -2.13 -2.13 1.89", "B -2.16 -2.20 -1.81", "N -2.14 2.21 1.94", "N 1.62 -2.90 -1.71", "B 1.63 -2.87 1.89", "B -3.41 -0.02 -1.71", "N -3.38 0.03 1.88", "N 0.37 3.59 -1.54", "B 2.89 2.17 -1.61", "B 2.88 -2.18 -1.68", "N -3.39 1.42 -1.59", "N 2.87 -2.14 1.88", "N 2.88 2.20 1.92", "B -3.39 1.48 1.89", "B 0.38 3.66 1.97", "N -2.13 3.59 -1.50", "B 4.13 -0.01 -1.62"]}, "notes_on_the_results": {"doubts": ["If the spin changes on the way, to 3 unpaired electrons, the barrier in r²SCAN could be as low as 1.15 eV. The crossing between the spins wasn't calculated.", "If the spin changes on the way, to 3 unpaired electrons, the barrier in HSE06 could be as low as 1.23 eV. The crossing between the spins wasn't calculated."]}, "warnings_in_any_run_including_those_set_aside": {"cutoff_below_recommended": "The cutoff of 420 eV is below the recommended 500 eV.", "changed_orbitals": "An atom's p, d or f electrons moved to other orbitals or atoms between two SCF runs.", "lost_moment": "An atom or the cell lost its initial magnetic moment.", "changed_spin": "The magnetic moment of an atom or the cell changed by 0.3 Bohr magnetons between two SCF runs.", "neb_electronic_states": "The barrier may be based on energies from two different electronic states.", "neb_end_point": "The last end point has a residual force of 0.0819 eV/Å, so the barrier from this end point is underestimated.", "band_order_not_read": "Two electronic states cross at the path's highest point."}, "run_times": ["a first look at one charge, with several r²SCAN relaxations side by side, in our DFT code (129 atoms): 503 s on 16 vCPUs (AMD EPYC).", "a stretch of the search, which is many r²SCAN relaxations and elastic bands, in our DFT code, 10 runs (129 atoms): 3,679 to 8,995 s each on 16 vCPUs (AMD EPYC).", "r²SCAN single point, in our DFT code, 6 runs (129 atoms): 24 to 45 s each on 16 vCPUs (AMD EPYC).", "a stretch of the search, which is many r²SCAN relaxations and elastic bands, in our DFT code, 3 runs (433 atoms): 2,229 to 7,297 s each on 32 vCPUs (AMD EPYC).", "r²SCAN single point, at the higher cutoff and on the finer mesh, in our DFT code, 5 runs (433 atoms): 216 to 466 s each on 16 vCPUs (AMD EPYC).", "relaxations in r²SCAN and then in HSE06, in our DFT code, 2 runs (129 atoms): 213 to 273 s each on 16 vCPUs (AMD EPYC).", "elastic bands in r²SCAN and then in HSE06, with their ends' relaxations, in our DFT code, 3 runs (129 atoms): 2,018 to 2,443 s each on 16 vCPUs (AMD EPYC).", "HSE06 single point, in our DFT code, 2 runs (129 atoms): 140 to 227 s each on 16 vCPUs (AMD EPYC)."]}